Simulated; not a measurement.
{"material": "β-Al₀.₇₅In₀.₅Ga₀.₇₅O₃/β-Al₀.₅In₀.₂₅Ga₁.₂₅O₃ on β-Ga₂O₃(001)", "family": "junctions of β-Ga₂O₃'s alloys", "design": {"substrate": "beta-Ga2O3", "face": "001", "first": "beta-Al0.75In0.5Ga0.75O3", "second": "beta-Al0.5In0.25Ga1.25O3"}, "junction": "β-Al₀.₇₅In₀.₅Ga₀.₇₅O₃/β-Al₀.₅In₀.₂₅Ga₁.₂₅O₃ on β-Ga₂O₃(001)", "structure": "β-gallia", "substrate": "β-Ga₂O₃", "face": "(001)", "method": {"program": "dft", "version": "0.2.0 for most permittivities and relaxations of superlattices", "settings": "PAW at 520 eV. Each layer is relaxed in r²SCAN as a strained bulk crystal. Its band edges are those of a dielectric-dependent hybrid, which is PBE0 with its share of exact exchange set once to the inverse of the layer's electronic permittivity in r²SCAN. r²SCAN adds the shifts from a finer k-mesh and from spin–orbit coupling. The potentials at the atoms of an r²SCAN superlattice line up the two layers, whose middles are held while the interfaces relax, and the barriers are the mean of its two interfaces'."}, "check_against_measurements": {"summary": "The barrier for electrons was compared with 10 measured junctions of β-(Al,Ga)₂O₃ on β-Ga₂O₃ (Bhuiyan et al., 2020, 2021 and 2023; Wakabayashi et al., 2018), each a valence offset from photoemission plus measured gaps, with up to 52% Al, which was rounded to eighths. Its mean error was 0.07 eV in a value and 0.12 eV in a change between two junctions, but nine of the ten come from one laboratory and are uncertain by 0.15 to 0.2 eV, and four are on (100), which isn't offered here since its calculated value depends by up to 0.2 eV on where the alloy's cell is cut. The barrier for holes, on which the type of alignment rests, failed its check, and the face's effect, alloys with In or more Al, other substrates and the gaps are unchecked.", "properties": {"barrier for electrons": {"bar": "met", "least_change_taken_as_resolved": "0.2 eV"}}, "failed": {"barrier for holes": "an error in a change of 0.133 eV, against a bar of 0.06 and 0.125 for predicting no change"}}, "warnings": "An alloy is one small ordered cell, the interfaces are undoped, and the atoms don't vibrate. Whether a layer could be grown, or would relax its strain, separate or take another structure, is untested.", "definitions": "The barrier for electrons is the second layer's conduction edge less the first's, and that for holes is the first's valence edge less the second's. Of the four methods, the last is the result, and the only one that the check against measurements speaks of. The substrate only sets the lattice in the plane. Strain is positive under tension, against a lattice that in an alloy is interpolated linearly between calculated ones.", "barriers_from_the_first_layer_into_the_second_eV": {"r²SCAN": {"electrons": 0.096, "holes": 0.087}, "HSE06": {"electrons": 0.128, "holes": 0.087}, "dielectric-dependent hybrid": {"electrons": 0.117, "holes": 0.052}, "that hybrid with spin–orbit coupling": {"electrons": 0.117, "holes": 0.052}}, "calculated_alignment": "between straddling and staggered, as one barrier is under 0.1 eV", "layers": [{"material": "β-Al₀.₇₅In₀.₅Ga₀.₇₅O₃", "is_an_ordered_model_of_an_alloy": true, "strains_along_the_cell_vectors_in_the_plane_percent": [-1.57, -1.46], "principal_strains_in_the_plane_percent": [-1.57, -1.46], "strain_along_the_growth_percent": 1.46, "mean_bonds_A": {"In–O": 2.13, "Al–O": 1.963, "Al–O in tetrahedra": 1.796, "Ga–O in tetrahedra": 1.834}, "electronic_permittivity_r2scan": 3.53, "share_of_exact_exchange": 0.283, "orbitals_of_the_edges_r2scan": {"valence": {"O 2s": 0.005, "O 2p": 0.97, "Al 3p": 0.011}, "conduction": {"O 2s": 0.274, "O 2p": 0.11, "In 5s": 0.237, "In 5p": 0.017, "Al 3s": 0.089, "Ga 4s": 0.261, "Ga 4p": 0.006}}, "gap_eV": {"r²SCAN": 2.868, "HSE06": 3.937, "dielectric-dependent hybrid": 4.989, "that hybrid with spin–orbit coupling": 4.99}, "structure_before_relaxing_A": {"symbols": ["O", "O", "O", "O", "O", "O", "O", "O", "O", "O", "O", "O", "In", "Al", "In", "Al", "Al", "Ga", "Ga", "Ga"], "cell": [[12.254, 0.0, 0.0], [0.0, 3.039, 0.0], [-1.319176, 0.0, 5.747378]], "positions": [[1.876801, 0.0, 0.632212], [8.003801, 1.5195, 0.632212], [5.738956, 0.0, 1.477076], [11.865956, 1.5195, 1.477076], [9.557578, 0.0, 2.511604], [3.430578, 1.5195, 2.511604], [1.377246, 0.0, 3.235774], [7.504246, 1.5195, 3.235774], [5.195868, 0.0, 4.270302], [-0.931132, 1.5195, 4.270302], [9.058023, 0.0, 5.115166], [2.931023, 1.5195, 5.115166], [7.673419, 0.0, 1.804677], [1.546419, 1.5195, 1.804677], [3.261405, 0.0, 3.942701], [9.388405, 1.5195, 3.942701], [10.880709, 0.0, 1.178212], [4.753709, 1.5195, 1.178212], [0.054115, 0.0, 4.569165], [6.181115, 1.5195, 4.569165]]}, "structure_after_relaxing_A": {"symbols": ["O", "O", "O", "O", "O", "O", "O", "O", "O", "O", "O", "O", "In", "Al", "In", "Al", "Al", "Ga", "Ga", "Ga"], "cell": [[12.254, 0.0, 0.0], [0.0, 3.039, 0.0], [-1.298709, 0.0, 5.778112]], "positions": [[1.706125, 0.0, 0.634232], [8.162455, 1.5195, 0.583426], [5.629499, 0.0, 1.453882], [11.808489, 1.5195, 1.432512], [9.77017, 0.0, 2.624426], [3.262565, 1.5195, 2.322403], [1.208313, 0.0, 3.103068], [7.707022, 1.5195, 3.462701], [5.336632, 0.0, 4.300898], [-0.90853, 1.5195, 4.318734], [9.261137, 0.0, 5.210167], [2.773596, 1.5195, 5.185341], [7.724543, 0.0, 1.924973], [1.375193, 1.5195, 1.734255], [3.252093, 0.0, 3.846607], [9.548168, 1.5195, 4.074853], [10.920816, 0.0, 1.201477], [4.648084, 1.5195, 1.113076], [0.05838, 0.0, 4.596423], [6.308166, 1.5195, 4.657663]]}}, {"material": "β-Al₀.₅In₀.₂₅Ga₁.₂₅O₃", "is_an_ordered_model_of_an_alloy": true, "strains_along_the_cell_vectors_in_the_plane_percent": [-0.57, -0.49], "principal_strains_in_the_plane_percent": [-0.57, -0.49], "strain_along_the_growth_percent": 0.54, "mean_bonds_A": {"In–O": 2.132, "Al–O": 1.954, "Ga–O": 1.995, "Ga–O in tetrahedra": 1.845}, "electronic_permittivity_r2scan": 3.6, "share_of_exact_exchange": 0.278, "orbitals_of_the_edges_r2scan": {"valence": {"O 2p": 0.982, "Ga 3d": 0.009}, "conduction": {"O 2s": 0.294, "O 2p": 0.065, "In 5s": 0.137, "Al 3s": 0.076, "Ga 4s": 0.414, "Ga 4p": 0.009}}, "gap_eV": {"r²SCAN": 3.051, "HSE06": 4.152, "dielectric-dependent hybrid": 5.158, "that hybrid with spin–orbit coupling": 5.159}, "structure_before_relaxing_A": {"symbols": ["O", "O", "O", "O", "O", "O", "O", "O", "O", "O", "O", "O", "In", "Al", "Ga", "Al", "Ga", "Ga", "Ga", "Ga"], "cell": [[12.254, 0.0, 0.0], [0.0, 3.039, 0.0], [-1.350097, 0.0, 5.674144]], "positions": [[1.873399, 0.0, 0.624156], [8.000399, 1.5195, 0.624156], [5.731009, 0.0, 1.458255], [11.858009, 1.5195, 1.458255], [9.544065, 0.0, 2.479601], [3.417065, 1.5195, 2.479601], [1.359837, 0.0, 3.194543], [7.486837, 1.5195, 3.194543], [5.172894, 0.0, 4.215889], [-0.954106, 1.5195, 4.215889], [9.030503, 0.0, 5.049988], [2.903503, 1.5195, 5.049988], [7.663709, 0.0, 1.781681], [1.536709, 1.5195, 1.781681], [3.240193, 0.0, 3.892463], [9.367193, 1.5195, 3.892463], [10.87437, 0.0, 1.163199], [4.74737, 1.5195, 1.163199], [0.029533, 0.0, 4.510944], [6.156533, 1.5195, 4.510944]]}, "structure_after_relaxing_A": {"symbols": ["O", "O", "O", "O", "O", "O", "O", "O", "O", "O", "O", "O", "In", "Al", "Ga", "Al", "Ga", "Ga", "Ga", "Ga"], "cell": [[12.254, 0.0, 0.0], [0.0, 3.039, 0.0], [-1.357495, 0.0, 5.686723]], "positions": [[1.833737, -0.0, 0.675448], [8.086877, 1.5195, 0.486516], [5.567085, -0.0, 1.373187], [11.932303, 1.5195, 1.487294], [9.687094, 0.0, 2.614732], [3.297608, 1.5195, 2.429981], [1.309746, -0.0, 3.155807], [7.592457, 1.5195, 3.369727], [5.117476, -0.0, 4.146553], [-0.941034, 1.5195, 4.277917], [9.189158, 0.0, 5.091398], [2.829021, 1.5195, 4.983509], [7.647793, 0.0, 1.826284], [1.483876, 1.5195, 1.797271], [3.184284, -0.0, 3.826205], [9.480741, 1.5195, 3.991919], [10.934995, -0.0, 1.208879], [4.576566, 1.5195, 1.082319], [0.049668, -0.0, 4.56058], [6.105603, 1.5195, 4.481702]]}}], "superlattice": {"thicknesses_A": {"β-Al₀.₅In₀.₂₅Ga₁.₂₅O₃": 14.2, "β-Al₀.₇₅In₀.₅Ga₀.₇₅O₃": 14.4}, "atoms_held": [1, 4, 7, 10, 13, 16, 19, 21, 23, 25, 26, 28, 31, 34, 37, 39, 41, 44, 46, 48, 51, 53, 54, 56, 58, 60, 63, 66, 69, 72, 75, 78, 80, 82, 85, 88, 91, 93, 95, 98], "structure_before_relaxing_A": {"symbols": ["O", "O", "O", "O", "O", "O", "O", "O", "O", "O", "O", "O", "O", "O", "O", "O", "O", "O", "O", "O", "O", "O", "O", "O", "O", "O", "O", "O", "O", "O", "In", "In", "In", "Al", "Al", "Al", "Ga", "Ga", "Al", "Al", "Ga", "Ga", "Ga", "Ga", "Ga", "Ga", "Ga", "Ga", "Ga", "Ga", "O", "O", "O", "O", "O", "O", "O", "O", "O", "O", "O", "O", "O", "O", "O", "O", "O", "O", "O", "O", "O", "O", "O", "O", "O", "O", "O", "O", "O", "O", "In", "In", "Al", "Al", "In", "In", "In", "Al", "Al", "Al", "Al", "Al", "Ga", "Ga", "Ga", "Ga", "Ga", "Ga", "Ga", "Ga"], "cell": [[12.254, 0.0, 0.0], [0.0, 3.039, 0.0], [5.61349, 0.0, 28.662088]], "positions": [[1.833737, 0.0, 0.675448], [12.730242, 0.0, 6.362171], [11.372747, 0.0, 12.048894], [8.086877, 1.5195, 0.486516], [6.729382, 1.5195, 6.173239], [5.371887, 1.5195, 11.859962], [5.567085, 0.0, 1.373187], [4.20959, 0.0, 7.05991], [2.852095, 0.0, 12.746633], [11.932303, 1.5195, 1.487294], [10.574808, 1.5195, 7.174017], [9.217313, 1.5195, 12.86074], [9.687094, 0.0, 2.614732], [8.329599, 0.0, 8.301455], [6.972104, 0.0, 13.988178], [3.297608, 1.5195, 2.429981], [1.940113, 1.5195, 8.116704], [12.836618, 1.5195, 13.803427], [1.309746, 0.0, 3.155807], [12.206251, 0.0, 8.84253], [7.592457, 1.5195, 3.369727], [6.234962, 1.5195, 9.05645], [5.117476, 0.0, 4.146553], [3.759981, 0.0, 9.833276], [11.312966, 1.5195, 4.277917], [9.955471, 1.5195, 9.96464], [9.189158, 0.0, 5.091398], [7.831663, 0.0, 10.778121], [2.829021, 1.5195, 4.983509], [13.725526, 1.5195, 10.670232], [7.647793, 0.0, 1.826284], [6.290298, 0.0, 7.513007], [4.932803, 0.0, 13.19973], [1.483876, 1.5195, 1.797271], [12.380381, 1.5195, 7.483994], [11.022886, 1.5195, 13.170717], [3.184284, 0.0, 3.826205], [14.080789, 0.0, 9.512928], [9.480741, 1.5195, 3.991919], [8.123246, 1.5195, 9.678642], [10.934995, 0.0, 1.208879], [9.5775, 0.0, 6.895602], [8.220005, 0.0, 12.582325], [4.576566, 1.5195, 1.082319], [3.219071, 1.5195, 6.769042], [14.115576, 1.5195, 12.455765], [12.303668, 0.0, 4.56058], [10.946173, 0.0, 10.247303], [6.105603, 1.5195, 4.481702], [4.748108, 1.5195, 10.168425], [9.917033, 0.0, 17.740096], [8.618324, 0.0, 23.518208], [4.119363, 1.5195, 17.68929], [15.074654, 1.5195, 23.467402], [13.840407, 0.0, 18.559746], [12.541698, 0.0, 24.337858], [7.765397, 1.5195, 18.538376], [6.466688, 1.5195, 24.316488], [5.727078, 0.0, 19.73029], [16.682369, 0.0, 25.508402], [11.473473, 1.5195, 19.428267], [10.174764, 1.5195, 25.206379], [10.71793, 0.0, 14.43082], [9.419221, 0.0, 20.208932], [8.120512, 0.0, 25.987044], [4.962639, 1.5195, 14.790453], [15.91793, 1.5195, 20.568565], [14.619221, 1.5195, 26.346677], [14.846249, 0.0, 15.62865], [13.54754, 0.0, 21.406762], [12.248831, 0.0, 27.184874], [8.601087, 1.5195, 15.646486], [7.302378, 1.5195, 21.424598], [6.003669, 1.5195, 27.20271], [6.516754, 0.0, 16.537919], [5.218045, 0.0, 22.316031], [16.173336, 0.0, 28.094143], [12.283213, 1.5195, 16.513093], [10.984504, 1.5195, 22.291205], [9.685795, 1.5195, 28.069317], [15.935451, 0.0, 19.030837], [14.636742, 0.0, 24.808949], [9.586101, 1.5195, 18.840119], [8.287392, 1.5195, 24.618231], [12.76171, 0.0, 15.174359], [11.463001, 0.0, 20.952471], [10.164292, 0.0, 26.730583], [6.803785, 1.5195, 15.402605], [5.505076, 1.5195, 21.180717], [16.460367, 1.5195, 26.958829], [6.877724, 0.0, 18.307341], [5.579015, 0.0, 24.085453], [12.858992, 1.5195, 18.21894], [11.560283, 1.5195, 23.997052], [9.567997, 0.0, 15.924175], [8.269288, 0.0, 21.702287], [6.970579, 0.0, 27.480399], [3.563783, 1.5195, 15.985415], [14.519074, 1.5195, 21.763527], [13.220365, 1.5195, 27.541639]]}, "structure_after_relaxing_A": {"symbols": ["O", "O", "O", "O", "O", "O", "O", "O", "O", "O", "O", "O", "O", "O", "O", "O", "O", "O", "O", "O", "O", "O", "O", "O", "O", "O", "O", "O", "O", "O", "In", "In", "In", "Al", "Al", "Al", "Ga", "Ga", "Al", "Al", "Ga", "Ga", "Ga", "Ga", "Ga", "Ga", "Ga", "Ga", "Ga", "Ga", "O", "O", "O", "O", "O", "O", "O", "O", "O", "O", "O", "O", "O", "O", "O", "O", "O", "O", "O", "O", "O", "O", "O", "O", "O", "O", "O", "O", "O", "O", "In", "In", "Al", "Al", "In", "In", "In", "Al", "Al", "Al", "Al", "Al", "Ga", "Ga", "Ga", "Ga", "Ga", "Ga", "Ga", "Ga"], "cell": [[12.254, 0.0, 0.0], [0.0, 3.039, 0.0], [5.61349, 0.0, 28.662088]], "positions": [[1.78215, 0.0, 0.666545], [12.730242, 0.0, 6.362171], [11.343962, 0.0, 12.019291], [8.193329, 1.5195, 0.543093], [6.729382, 1.5195, 6.173239], [5.352454, 1.5195, 11.876927], [5.59709, 0.0, 1.357769], [4.20959, 0.0, 7.05991], [2.884209, 0.0, 12.80435], [11.899914, 1.5195, 1.476322], [10.574808, 1.5195, 7.174017], [9.191427, 1.5195, 12.817988], [9.700053, 0.0, 2.625812], [8.329599, 0.0, 8.301455], [6.997061, 0.0, 14.014876], [3.280768, 1.5195, 2.441532], [1.940113, 1.5195, 8.116704], [12.834853, 1.5195, 13.680056], [1.298514, 0.0, 3.151186], [12.206251, 0.0, 8.84253], [7.594811, 1.5195, 3.381489], [6.234962, 1.5195, 9.05645], [5.116045, 0.0, 4.131744], [3.759981, 0.0, 9.833276], [11.317064, 1.5195, 4.289227], [9.955471, 1.5195, 9.96464], [9.189158, 0.0, 5.091398], [7.815073, 0.0, 10.770329], [2.829021, 1.5195, 4.983509], [13.748696, 1.5195, 10.663225], [7.665841, 0.0, 1.855864], [6.290298, 0.0, 7.513007], [4.978547, 0.0, 13.238068], [1.454798, 1.5195, 1.777093], [12.380381, 1.5195, 7.483994], [10.984265, 1.5195, 13.120547], [3.16678, 0.0, 3.828318], [14.080789, 0.0, 9.512928], [9.495566, 1.5195, 3.993163], [8.123246, 1.5195, 9.678642], [10.910822, 0.0, 1.171104], [9.5775, 0.0, 6.895602], [8.201774, 0.0, 12.58007], [4.580638, 1.5195, 1.136627], [3.219071, 1.5195, 6.769042], [14.181861, 1.5195, 12.422733], [12.303668, 0.0, 4.56058], [10.93591, 0.0, 10.22971], [6.105603, 1.5195, 4.481702], [4.75397, 1.5195, 10.173839], [9.919306, 0.0, 17.74488], [8.618324, 0.0, 23.518208], [4.142266, 1.5195, 17.701481], [15.074654, 1.5195, 23.467402], [13.840407, 0.0, 18.559746], [12.54255, 0.0, 24.322457], [7.765397, 1.5195, 18.538376], [6.46454, 1.5195, 24.320852], [5.727078, 0.0, 19.73029], [16.69058, 0.0, 25.500259], [11.473473, 1.5195, 19.428267], [10.179918, 1.5195, 25.215029], [10.775412, 0.0, 14.472218], [9.419221, 0.0, 20.208932], [8.119232, 0.0, 25.987785], [4.968816, 1.5195, 14.786696], [15.91793, 1.5195, 20.568565], [14.623652, 1.5195, 26.315012], [14.876016, 0.0, 15.661812], [13.54754, 0.0, 21.406762], [12.253975, 0.0, 27.15669], [8.606707, 1.5195, 15.650395], [7.302378, 1.5195, 21.424598], [6.023802, 1.5195, 27.236057], [6.508179, 0.0, 16.557631], [5.218045, 0.0, 22.316031], [16.164031, 0.0, 28.014703], [12.294497, 1.5195, 16.52586], [10.984504, 1.5195, 22.291205], [9.636788, 1.5195, 28.074315], [15.935451, 0.0, 19.030837], [14.626849, 0.0, 24.796549], [9.586101, 1.5195, 18.840119], [8.289508, 1.5195, 24.62487], [12.812567, 0.0, 15.20651], [11.463001, 0.0, 20.952471], [10.160378, 0.0, 26.747967], [6.798053, 1.5195, 15.433126], [5.505076, 1.5195, 21.180717], [16.485924, 1.5195, 26.903592], [6.877941, 0.0, 18.320221], [5.579015, 0.0, 24.085453], [12.86142, 1.5195, 18.229003], [11.560283, 1.5195, 23.997052], [9.583979, 0.0, 15.928368], [8.269288, 0.0, 21.702287], [7.00381, 0.0, 27.511721], [3.593495, 1.5195, 15.996579], [14.519074, 1.5195, 21.763527], [13.22665, 1.5195, 27.509982]]}}, "run_times": ["r²SCAN relaxation of a strained layer in the DFT code, 2 runs (20 atoms): 33 to 53 s each on 16 vCPUs (AMD EPYC, Intel Xeon).", "r²SCAN bands and permittivity of a strained layer in the DFT code, 2 runs (20 atoms): 69 to 156 s each on 16 vCPUs (AMD EPYC).", "r²SCAN, HSE06, dielectric-dependent hybrid and spin–orbit levels of a strained layer in the DFT code, 2 runs (20 atoms): 87 to 104 s each on 16 vCPUs (AMD EPYC, Intel Xeon).", "r²SCAN relaxation of the superlattice (100 atoms): 222 s on 16 vCPUs (Intel Xeon)."]}